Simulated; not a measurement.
{"material": "amorphous Si₅₀N₃₉H₁₁ at 2.552 g/cm³", "family": "covalent amorphous films", "design": {"base": "Si", "second": "N", "second_percent": 39, "third": "H", "third_percent": 11, "fourth": null, "fourth_percent": 0, "packing": 94}, "nominal_atomic_percent": {"H": 11.0, "N": 39.0, "Si": 50.0}, "method": "One cell of this glass, which learned potentials quenched from the melt and DFT then relaxed. One cell's values scatter about the glass's. Springs hindered gas molecules from forming while it was hot, and where there is Si they also hinder any O from bonding to C or H. The density is an input. So fast a quench leaves far more dangling bonds than a real film has, and the composition may really crystallise or unmix. VASP then calculated the cells in r²SCAN+rVV10 at one k-point, without spin. A learned potential proposes how the ions follow a strain or a field, and directions in which it slides are pinned. That can leave one cell's modulus a fifth too high. The moduli are Voigt's averages, an upper bound. Neighbours are counted within 0.4 Å of the sum of their covalent radii but not across four-membered rings, and their means are over the atoms other than hydrogen. The mean bond length averages each kind of bond's median, and leaves out bonds to hydrogen. The formation energy is from the elements' crystals and molecules, with no correction. The electrons' responses are plain r²SCAN's. The spectrum is of independent electrons on a finer mesh, with the empty bands raised by HSE06's shift. The index is at 633 nm, from ε∞ in a finite field, with that spectrum's dispersion.", "check_against_measurements": {"summary": "Against measurements on deposited films, at their measured densities, this method's mean error, and its root-mean-square error in a change, were: Young's modulus 15% high and 31% (9 cases, and 4 with no value); index 31% high and 76% (10 cases, and 7 with no value); dielectric constant κ 4% low and 23% (13 cases, and 1 with no value). Over amorphous materials of all sorts, they were 1% high and 2% for 50 bond lengths, and 1% high and 13% for 53 coordination numbers. The index did no better than predicting no change. No formation energy or thermal conductivity was compared.", "properties": {"Young's modulus": {"bar": "missed, with an error in a change of 31%, against a bar of 22% and 143% for predicting no change", "least_change_taken_as_resolved": "37%"}, "dielectric constant κ": {"bar": "missed, with an error in a change of 23%, against a bar of 15% and 40% for predicting no change", "least_change_taken_as_resolved": "27%"}, "mean bond length": {"bar": "missed, with an error in a change of 2.7% among films, against a bar of 2% and 22% for predicting no change", "least_change_taken_as_resolved": "4%"}, "mean coordination number": {"bar": "missed, with an error in a change of 13% (15% among films), against a bar of 10% and 69% for predicting no change", "least_change_taken_as_resolved": "17%"}}, "failed": {"refractive index": "an error in a change of 76%, against a bar of 3.5% and 18% for predicting no change"}}, "atoms_in_the_cell": {"H": 12, "N": 42, "Si": 54}, "density_g_per_cm3": 2.552, "youngs_modulus_gpa": 150.426, "mean_coordination": 3.604, "mean_bond_length_angstrom": 1.901, "formation_energy_ev_per_atom": -0.616, "pressure_gpa": -0.33, "bulk_modulus_gpa": 98.921, "shear_modulus_gpa": 60.337, "hse06_gap_between_levels_at_gamma_ev": 0.872, "failures": ["It gave no response to a field. Its ε∞ was very uneven or far too large, as a level in the gap can make it, and is left out."], "structure_from_the_learned_potential": {"cubic_cell_side_angstrom": 11.127, "positions_angstrom": {"H": [[5.325, 1.77, 8.702], [2.661, 8.246, 0.599], [9.848, 6.426, 8.954], [6.809, 10.534, 10.035], [5.202, 0.927, 0.679], [3.848, 0.383, 10.127], [9.081, 3.954, 10.53], [2.426, 5.811, 3.793], [6.772, 10.152, 1.27], [4.342, 0.154, 7.041], [7.734, 1.076, 0.418], [8.341, 4.591, 6.839]], "N": [[5.913, 7.053, 7.536], [3.775, 8.766, 7.465], [1.092, 10.652, 1.407], [6.528, 5.66, 3.62], [7.768, 7.505, 5.406], [6.873, 1.216, 5.635], [2.346, 8.324, 3.379], [4.53, 4.16, 2.271], [6.903, 2.772, 3.295], [6.934, 4.316, 0.913], [8.287, 10.126, 4.436], [4.377, 2.58, 4.597], [8.694, 10.877, 7.081], [6.268, 8.585, 3.443], [9.025, 7.881, 10.947], [9.119, 5.185, 4.427], [3.988, 9.843, 4.865], [4.275, 6.989, 2.443], [9.291, 2.737, 1.664], [9.112, 2.991, 6.314], [6.316, 9.623, 6.428], [7.375, 6.039, 9.64], [10.557, 9.178, 6.265], [4.212, 9.891, 2.057], [3.192, 1.506, 2.254], [0.446, 1.672, 2.906], [6.761, 7.042, 1.135], [5.632, 0.375, 3.292], [3.79, 6.547, 5.639], [0.817, 5.427, 9.638], [5.484, 4.416, 8.627], [8.899, 7.65, 2.889], [3.352, 5.997, 8.169], [9.209, 5.589, 1.481], [2.994, 3.918, 10.123], [1.975, 3.814, 3.468], [4.758, 5.789, 10.935], [8.351, 8.279, 8.07], [2.31, 5.606, 1.118], [7.509, 5.174, 6.698], [0.598, 3.875, 0.993], [0.279, 6.187, 2.988]], "Si": [[0.582, 7.932, 5.853], [0.148, 10.598, 5.395], [6.28, 4.193, 2.553], [2.482, 2.896, 8.741], [5.431, 2.907, 7.736], [9.522, 9.52, 0.116], [1.234, 4.903, 2.285], [0.588, 7.88, 3.446], [1.318, 10.906, 8.015], [10.974, 2.364, 1.38], [5.905, 1.747, 4.288], [0.551, 5.6, 6.472], [8.621, 2.195, 3.189], [3.295, 6.916, 4.055], [0.683, 0.594, 0.03], [10.49, 10.656, 9.462], [3.315, 8.49, 1.872], [7.559, 10.757, 0.176], [4.602, 9.942, 6.498], [4.281, 7.174, 7.193], [1.258, 1.555, 6.244], [7.084, 8.121, 6.883], [6.031, 7.072, 2.697], [2.485, 0.81, 9.69], [1.772, 0.54, 2.656], [7.522, 10.767, 5.854], [0.519, 4.129, 8.334], [2.276, 10.045, 4.345], [7.907, 8.533, 4.038], [9.695, 6.036, 3.058], [6.623, 5.593, 8.115], [3.624, 2.896, 6.232], [3.5, 3.02, 3.139], [2.83, 5.15, 6.448], [8.472, 7.134, 1.248], [8.886, 0.955, 8.369], [1.628, 4.644, 10.94], [5.15, 9.887, 3.553], [10.83, 9.701, 2.057], [8.666, 4.101, 0.806], [7.533, 2.306, 6.88], [4.554, 0.485, 1.908], [9.597, 11.074, 3.681], [4.138, 5.006, 9.507], [9.645, 3.531, 4.743], [2.019, 8.751, 7.621], [8.679, 7.184, 9.401], [6.473, 5.757, 11.123], [7.634, 5.83, 5.06], [3.964, 5.512, 1.337], [1.534, 6.513, 8.434], [0.723, 2.799, 4.238], [10.39, 2.402, 7.388], [9.537, 9.475, 7.609]]}}, "structure_relaxed_by_dft": {"cubic_cell_side_angstrom": 11.127, "positions_angstrom": {"H": [[5.317, 1.762, 8.76], [2.703, 8.258, 0.531], [9.82, 6.377, 8.898], [6.778, 10.302, 10.228], [5.281, 0.947, 0.698], [3.794, 0.594, 10.38], [9.078, 3.953, 10.516], [2.458, 5.799, 3.748], [7.06, 10.249, 1.455], [4.342, 0.157, 7.066], [7.825, 1.061, 0.271], [8.275, 4.521, 6.773]], "N": [[5.903, 7.031, 7.495], [3.786, 8.744, 7.433], [1.097, 10.669, 1.414], [6.509, 5.658, 3.595], [7.753, 7.495, 5.383], [6.858, 1.234, 5.642], [2.362, 8.326, 3.336], [4.522, 4.174, 2.269], [6.903, 2.766, 3.283], [6.934, 4.319, 0.903], [8.261, 10.131, 4.403], [4.387, 2.597, 4.595], [8.683, 10.871, 7.041], [6.253, 8.572, 3.433], [9.016, 7.85, 10.903], [9.083, 5.172, 4.406], [3.961, 9.842, 4.864], [4.282, 6.996, 2.41], [9.3, 2.776, 1.699], [9.1, 2.984, 6.326], [6.301, 9.613, 6.377], [7.347, 6.033, 9.605], [10.574, 9.198, 6.216], [4.237, 9.902, 2.043], [3.212, 1.509, 2.271], [0.455, 1.681, 2.936], [6.759, 7.04, 1.109], [5.63, 0.375, 3.317], [3.763, 6.512, 5.624], [0.801, 5.449, 9.648], [5.454, 4.404, 8.602], [8.877, 7.65, 2.872], [3.34, 6.015, 8.181], [9.198, 5.598, 1.474], [2.972, 3.955, 10.156], [1.968, 3.814, 3.492], [4.753, 5.789, 10.93], [8.337, 8.258, 8.03], [2.299, 5.635, 1.142], [7.47, 5.146, 6.659], [0.591, 3.901, 1.024], [0.261, 6.195, 3.005]], "Si": [[0.622, 7.965, 5.826], [0.097, 10.62, 5.329], [6.273, 4.184, 2.54], [2.458, 2.96, 8.703], [5.426, 2.865, 7.759], [9.671, 9.451, 0.012], [1.238, 4.918, 2.321], [0.584, 7.899, 3.423], [1.466, 10.911, 8.16], [10.981, 2.378, 1.405], [5.897, 1.76, 4.296], [0.555, 5.596, 6.461], [8.622, 2.203, 3.199], [3.312, 6.909, 4.029], [0.596, 0.646, 0.059], [10.598, 10.551, 9.373], [3.328, 8.512, 1.826], [7.71, 10.713, 0.192], [4.594, 9.946, 6.494], [4.272, 7.151, 7.169], [1.178, 1.512, 6.299], [7.072, 8.113, 6.858], [6.032, 7.074, 2.669], [2.457, 0.954, 9.839], [1.781, 0.555, 2.656], [7.507, 10.779, 5.832], [0.461, 4.157, 8.384], [2.261, 10.022, 4.334], [7.892, 8.531, 4.026], [9.674, 6.036, 3.052], [6.599, 5.57, 8.084], [3.622, 2.839, 6.269], [3.497, 3.034, 3.151], [2.824, 5.082, 6.448], [8.471, 7.143, 1.222], [8.843, 0.875, 8.419], [1.613, 4.673, 10.965], [5.148, 9.886, 3.559], [10.833, 9.707, 2.011], [8.67, 4.106, 0.802], [7.556, 2.276, 6.916], [4.587, 0.499, 1.908], [9.559, 11.045, 3.601], [4.121, 5.004, 9.505], [9.646, 3.543, 4.759], [2.043, 8.786, 7.648], [8.667, 7.161, 9.358], [6.466, 5.754, 11.096], [7.6, 5.822, 5.037], [3.953, 5.516, 1.324], [1.526, 6.518, 8.432], [0.722, 2.796, 4.293], [10.325, 2.433, 7.495], [9.546, 9.478, 7.59]]}}, "run_times": ["melt and quenches on learned NEPs in LAMMPS, and an anneal on PET-MAD-S 1.6, 6 runs (108 atoms): 4,968 to 5,400 s each on 4 vCPUs (AMD EPYC).", "r²SCAN+rVV10 relaxation in VASP, 6 runs (108 atoms): 261 to 1,610 s each on 16 vCPUs (AMD EPYC, Intel Xeon).", "r²SCAN response to a field in VASP, 3 runs (108 atoms): 1,334 to 2,226 s each on 16 vCPUs (AMD EPYC).", "r²SCAN response to a field in VASP (again, by damped steps, as the Born charges had missed their sum rule) (108 atoms): 6,407 s on 16 vCPUs (AMD EPYC).", "r²SCAN+rVV10 force constants in VASP, 3 runs (108 atoms): 439 to 738 s each on 16 vCPUs (AMD EPYC).", "r²SCAN+rVV10 elastic constants in VASP, 6 runs (108 atoms): 670 to 1,349 s each on 16 vCPUs (AMD EPYC).", "HSE06 levels in VASP, 4 runs (108 atoms): 96 to 148 s each on 16 vCPUs (AMD EPYC).", "r²SCAN optical spectrum in VASP, 4 runs (108 atoms): 345 to 515 s each on 16 vCPUs (AMD EPYC, Intel Xeon).", "r²SCAN response to a field in VASP, with no result: 110 s on 16 vCPUs (Intel Xeon)."]}